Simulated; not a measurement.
{"formula": "TiTaPt6", "space_group": "P4/mmm", "property": "magnetic ordering temperature, exchange couplings and magnons", "method": {"name": "r²SCAN linear response, with a classical Monte Carlo", "program": "The DFT code and UppASD 6.0.2"}, "notes": ["The spins are turned slightly, with all the electrons free to relax, and the energy is mapped on E = −Σ J e·e over pairs of unit vectors, so a positive J favours parallel spins.", "The Curie–Weiss temperature is much rougher than an ordering temperature, and can have the wrong sign where couplings compete.", "A coupling's neighbours are the number of such pairs that an atom of its first site has, on average.", "The values leave out spin–orbit coupling.", "The remaining notes are on the crystal's structure and ground state.", "r²SCAN can give a metal moments that are too large, or that the real one lacks, and can choose the wrong order."], "caution": "Some of these results are doubtful; see the notes after them.", "structure": {"cell": {"a": 3.951, "c": 7.884}, "sites": [["Ti", "1a", 0, 0, 0], ["Ta", "1b", 0, 0, 0.5], ["Pt", "1c", 0.5, 0.5, 0], ["Pt", "1d", 0.5, 0.5, 0.5], ["Pt", "4i", 0, 0.5, 0.2507]], "relaxed_in": "r²SCAN", "starting_structure": "a calculated one from the Alexandria database"}, "values": {"neel_temperature_K": 112, "mean_field_temperature_K": 131, "curie_weiss_temperature_K": 79, "model_keeps_the_order": true, "magnon_bandwidth_meV": 121, "fastest_magnon_speed_km_per_s": 28, "slowest_magnon_speed_km_per_s": 22, "mean_spins_with_what_they_induce_μB": {"Ti": 0.74}, "chief_couplings": [{"pair": "Ti–Ti", "distance_Å": 3.95, "neighbours": 4, "spins": "opposed", "J_meV": -1.86}, {"pair": "Ti–Ti", "distance_Å": 5.59, "neighbours": 4, "spins": "parallel", "J_meV": 2.07}, {"pair": "Ti–Ti", "distance_Å": 7.88, "neighbours": 2, "spins": "parallel", "J_meV": 3.2}, {"pair": "Ti–Ti", "distance_Å": 7.9, "neighbours": 4, "spins": "parallel", "J_meV": 2.07}, {"pair": "Ti–Ti", "distance_Å": 9.66, "neighbours": 8, "spins": "parallel", "J_meV": 0.37}, {"pair": "Ti–Ti", "distance_Å": 11.17, "neighbours": 8, "spins": "parallel", "J_meV": 0.42}, {"pair": "Ti–Ti", "distance_Å": 11.17, "neighbours": 4, "spins": "parallel", "J_meV": -0.19}]}, "ground_state": {"method": "r²SCAN", "program": "dft", "energy_above_hull_meV_per_atom": 82, "magnetic_order": "antiferromagnetic"}, "notes_on_the_results": {"notes": ["In this calculation it is a metal. The moment on Ta (0.15 μB) counts as induced, and not as a spin. Induced moments are by Hirshfeld's partitioning.", "All of one atom's couplings add up to: Ti +34.0 meV. In such a sum each counts as positive where it favours this order. The model fades them out between 12 and 24 Å, and each sum is of the faded ones, though the chief couplings are given whole. In the model, parallel spins lie 6.8 meV per spin above this order, with the structure held.", "In the model this order is stable against every small turn, so no spiral, canting or other order lies lower.", "Moments this small change their size as they turn, which the model leaves out, so the temperatures may be wrong by a factor of two or more.", "The magnons are from linear spin-wave theory without anisotropy. The higher magnons would be broadened by the electrons' spin flips. The model holds these small moments at a fixed size, so its magnons may be far off.", "The response is on a k-mesh of 567 points, with a smearing of 0.1 eV.", "A metal's distant couplings converge slowly. In our test on 142 metals of up to 16 atoms, by the force theorem, a k-mesh 1.5 times as fine, with the couplings faded out by 36 Å, changed the mean-field temperature by a median 1%. It changed those stiffnesses and magnon speeds that we would give as values by a median 3%, and one in ten by over 14%, and it reversed the order's stability against small turns in 9 of the metals."]}, "run_times": {"this_property": ["r²SCAN single point (16 atoms, 64 k-points, spin-polarised, light settings): 15 s on 4 vCPUs (AMD EPYC).", "r²SCAN single point with exchange couplings (16 atoms, 567 k-points, spin-polarised): 10 min on 16 vCPUs (Intel Xeon).", "UppASD, classical Heisenberg Monte Carlo temperature scan with the model's ground state and spin waves (2 spins and 462 couplings per cell, supercells of some thousands of spins): 3.6 min on 2 vCPUs (Intel Xeon).", "Together these used 2.8 vCPU-hours."]}}